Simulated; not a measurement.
{"material": "amorphous SiO₂/largely crystalline HfO₂ with an oxide layer of V, at 3.6×10¹⁴ cations/cm²", "family": "thinner and thicker dipole layers between amorphous silica and largely crystalline hafnia", "design": {"dopant": "V", "codopant": null, "share": 50, "cations": 4}, "added_cations_1e14_per_cm2": {"V": 3.63}, "method": "Learned potentials made this structure. NEP89 quenched the two films, and PET-MAD relaxed them, and then, with every mass set to 25 u, melted the middle of the stack at 5000 K, held it at 3200 K for 4.5 ps, cooled it to 1400 K in 9 ps and then to 100 K, and relaxed it. r²SCAN at 500 eV (PAW, Γ point, dipole correction) then relaxed it for up to 12 steps, towards 0.12 eV/Å. Atoms tagged 0 stayed where the potentials put them, and those tagged 2 moved as one body. The undoped stacks' and crystalline oxides' values were calculated beforehand in the DFT code, with the same PAW files. A threshold shift is the vacuum step of a blank, which is the same stack with a layer of HfO₂, less this stack's. The blank's layer has as many cations as this one. What HSE06 adds to the blank is taken from a blank with eight. No cell was tested for whether bonds still join the silica to the hafnia.", "check_against_measurements": "At this dose the method failed its check. With La, Al and Y, mean shifts from the blank were 0.165 V off, where predicting no shift gives 0.166, though the three came out in the measured order. From the stack with no layer, which wasn't the check's zero, they were 0.05 V off. The measured values were interpolated or scaled from other doses, and the other elements and quantities are unchecked at this one. No measured shift was compared for V.", "limits": "There is no silicon channel, gate metal or fixed charge, and the layer was put at the interface by hand. The potentials have no explicit long-range electrostatics. PET-MAD's energies favour large dipoles more than r²SCAN's do, so it probably exaggerates differences between layers. The slab's free faces can set its gap. The melt's height is fixed by an assumed volume for each oxide, which the added thickness mostly repeats.", "note": "This is one small glass. Its step scatters from glass to glass by 0.6 to 1.2 V, depending on the layer, so only the mean of many is a prediction. A state's shares are as the DFT code divides it among the atoms, and another division would give other shares.", "zero_of_the_shifts": "The blank only adds HfO₂ to HfO₂, which should shift nothing, yet its vacuum step lies 0.21 ± 0.05 V from that of the stack with no layer, for an unknown cause. So the zero of these shifts is unsure by about that much, and those from the blank were mostly more negative than the measured ones. This layer's mean shift is negative from the blank and positive from the stack with no layer, so the calculation doesn't show which way it moves a threshold.", "threshold_shift_of_all_cells_V": {"mean": -0.183, "standard_error": 0.064, "cells": 127, "mean_from_the_stack_with_no_layer": 0.032}, "r2SCAN": {"vacuum_step_hafnia_less_silica_eV": -2.977, "slab_gap_eV": 2.032, "highest_filled_state_shares": {"Si": 0.0, "O": 0.95, "Hf": 0.05, "V": 0.0}, "lowest_empty_state_shares": {"Si": 0.01, "O": 0.25, "Hf": 0.04, "V": 0.7}, "threshold_shift_V": 0.761, "largest_force_left_eV_per_angstrom": 0.065, "dopants": {"V": {"effective_coordination_number": 3.71, "oxygen_bond_angstrom": 1.707, "share_of_its_oxygens_on_Si": 0.38, "share_of_its_oxygens_on_Hf": 0.44}}, "Si_O_Si_bridges": 43, "oxygens_on_one_Si": 10, "O_O_bonds": 0}, "structure_from_the_learned_potentials": {"cell_angstrom": [10.5, 10.5, 28.0], "elements": "Si O Si Si Si O O Si O O Si O O O O O Si O Si O O O O Si O Si Si O O O O Si O O O Si Si Si O O O Si Si Si Si O Si O O O O O O Si O O Si O O O O O O O O O Si O O Si O O Hf Hf O O O O Hf O Hf O O O O O O O Hf O O O O Hf Hf O O O Hf Hf O O Hf Hf O O O Hf O O O O O O O Hf Hf O Hf O O O O O O O O Hf O Hf O Hf Hf O O Hf O Hf O Hf O Hf Hf O O V O V O V O O O O V O O O", "tags": "00010100000110000111010101100011010000111011011010101100001101001110101121222121112211121121222212212221221122112221221111221112121121122122111111111111111111", "positions_angstrom": [[4.517, 4.554, 6.014], [3.075, 4.313, 6.707], [4.161, 9.939, 6.031], [6.71, 7.098, 13.23], [8.043, 7.101, 6.097], [4.08, 0.717, 10.098], [4.951, 3.144, 5.357], [3.866, 0.668, 8.512], [1.1, 3.578, 8.374], [8.564, 9.489, 8.462], [5.426, 1.963, 6.374], [7.798, 10.346, 11.004], [0.015, 1.961, 12.129], [9.339, 2.092, 8.102], [1.422, 2.11, 6.267], [8.844, 5.83, 5.5], [1.598, 0.598, 6.847], [8.168, 6.627, 13.681], [3.863, 1.334, 11.597], [7.584, 0.708, 13.548], [9.036, 8.365, 6.159], [3.399, 5.75, 11.618], [6.899, 2.22, 6.94], [9.631, 5.992, 13.494], [2.257, 0.732, 8.326], [5.815, 7.201, 10.462], [8.218, 9.124, 9.997], [7.51, 6.721, 7.594], [4.508, 1.939, 7.728], [8.569, 0.456, 6.205], [1.669, 7.772, 10.91], [0.272, 8.271, 11.625], [5.689, 4.797, 7.121], [9.317, 1.398, 16.741], [2.621, 10.382, 5.812], [6.006, 6.187, 7.893], [9.541, 4.578, 6.216], [8.461, 1.982, 6.721], [4.359, 7.901, 10.618], [5.688, 5.973, 9.426], [9.493, 8.305, 10.611], [9.264, 9.726, 6.995], [3.12, 4.247, 12.154], [3.123, 8.288, 14.507], [1.624, 3.633, 6.821], [2.464, 0.925, 12.359], [0.868, 0.732, 12.777], [5.227, 0.574, 5.559], [6.444, 6.515, 11.753], [0.638, 4.596, 5.956], [1.544, 4.049, 11.881], [5.017, 7.252, 7.172], [3.859, 6.111, 17.923], [3.124, 7.355, 11.517], [9.304, 4.631, 7.849], [4.519, 5.859, 5.023], [5.155, 7.275, 5.546], [0.322, 10.137, 7.04], [5.6, 6.455, 14.146], [0.442, 9.784, 12.175], [6.736, 7.377, 5.162], [0.433, 3.361, 16.712], [4.384, 8.617, 5.124], [4.37, 9.854, 7.67], [0.023, 7.15, 12.771], [9.85, 3.622, 10.301], [0.013, 3.546, 11.785], [8.979, 3.137, 5.699], [3.284, 8.135, 12.925], [10.008, 3.449, 8.734], [3.891, 2.974, 11.482], [9.64, 4.625, 12.618], [3.716, 2.881, 21.457], [1.906, 3.219, 18.22], [8.959, 1.47, 20.972], [3.718, 1.509, 22.931], [1.968, 3.999, 21.155], [1.476, 2.906, 14.574], [0.217, 2.884, 21.452], [9.887, 9.116, 16.638], [5.806, 0.472, 19.073], [8.874, 4.212, 18.081], [5.464, 1.47, 20.971], [3.714, 6.769, 22.902], [10.315, 0.144, 18.98], [1.123, 5.127, 18.553], [1.066, 6.975, 16.883], [1.971, 9.256, 21.143], [5.485, 3.618, 18.259], [3.717, 3.281, 19.243], [7.216, 4.329, 22.976], [5.605, 4.138, 16.432], [3.713, 4.327, 22.977], [0.219, 8.139, 21.423], [5.464, 5.477, 22.541], [8.965, 3.996, 21.16], [6.85, 8.275, 9.875], [3.722, 9.565, 22.961], [8.969, 0.214, 22.549], [10.248, 5.247, 16.888], [5.464, 3.997, 21.165], [0.218, 4.329, 22.97], [7.219, 8.136, 21.427], [1.852, 10.375, 19.175], [0.215, 6.769, 22.895], [5.462, 6.724, 20.949], [3.767, 0.235, 19.31], [8.238, 5.728, 19.165], [5.473, 9.254, 21.146], [1.968, 6.729, 20.945], [9.136, 6.827, 17.848], [9.219, 2.872, 14.605], [7.213, 1.511, 22.932], [0.22, 9.566, 22.961], [0.218, 1.51, 22.922], [9.122, 8.978, 18.552], [3.72, 8.136, 21.425], [7.213, 6.769, 22.904], [3.872, 0.219, 16.769], [6.01, 7.087, 16.733], [7.068, 2.564, 19.271], [3.628, 4.221, 13.731], [8.96, 6.725, 20.946], [7.223, 9.566, 22.966], [6.353, 5.395, 18.883], [2.959, 3.953, 16.536], [5.317, 9.446, 17.816], [1.968, 5.477, 22.534], [0.263, 2.689, 19.378], [7.214, 2.883, 21.458], [0.489, 8.24, 19.319], [4.803, 5.876, 15.825], [8.966, 5.477, 22.536], [3.168, 6.913, 15.298], [7.355, 7.922, 19.333], [5.471, 0.215, 22.55], [1.972, 1.472, 20.97], [9.043, 1.83, 18.637], [8.968, 9.254, 21.144], [1.972, 0.215, 22.547], [2.172, 1.275, 17.641], [2.14, 6.836, 18.693], [5.409, 7.444, 18.511], [5.278, 1.59, 17.554], [7.801, 0.036, 18.742], [10.291, 2.081, 15.42], [0.447, 0.721, 14.369], [0.948, 8.588, 16.309], [3.582, 8.098, 19.407], [3.034, 3.136, 15.022], [10.141, 5.679, 14.99], [5.163, 0.733, 12.376], [3.949, 9.472, 15.21], [1.48, 8.749, 14.716], [6.755, 10.404, 12.492], [2.165, 9.296, 17.369], [3.769, 1.627, 15.283], [6.618, 8.739, 13.091]]}, "structure_after_r2SCAN": {"cell_angstrom": [10.5, 10.5, 28.0], "elements": "Si O Si Si Si O O Si O O Si O O O O O Si O Si O O O O Si O Si Si O O O O Si O O O Si Si Si O O O Si Si Si Si O Si O O O O O O Si O O Si O O O O O O O O O Si O O Si O O Hf Hf O O O O Hf O Hf O O O O O O O Hf O O O O Hf Hf O O O Hf Hf O O Hf Hf O O O Hf O O O O O O O Hf Hf O Hf O O O O O O O O Hf O Hf O Hf Hf O O Hf O Hf O Hf O Hf Hf O O V O V O V O O O O V O O O", "tags": "00010100000110000111010101100011010000111011011010101100001101001110101121222121112211121121222212212221221122112221221111221112121121122122111111111111111111", "positions_angstrom": [[4.517, 4.554, 6.014], [3.075, 4.313, 6.707], [4.161, 9.939, 6.031], [6.794, 7.044, 13.247], [8.043, 7.101, 6.097], [4.09, 0.71, 10.102], [4.951, 3.144, 5.357], [3.866, 0.668, 8.512], [1.1, 3.578, 8.374], [8.564, 9.489, 8.462], [5.426, 1.963, 6.374], [7.86, 10.304, 11.02], [0.096, 1.947, 12.177], [9.339, 2.092, 8.102], [1.422, 2.11, 6.267], [8.844, 5.83, 5.5], [1.598, 0.598, 6.847], [8.269, 6.613, 13.679], [3.944, 1.32, 11.604], [7.67, 0.628, 13.57], [9.036, 8.365, 6.159], [3.476, 5.737, 11.72], [6.899, 2.22, 6.94], [9.735, 5.98, 13.528], [2.257, 0.732, 8.326], [5.905, 7.13, 10.51], [8.309, 9.089, 10.006], [7.51, 6.721, 7.594], [4.508, 1.939, 7.728], [8.569, 0.456, 6.205], [1.786, 7.774, 10.965], [0.378, 8.268, 11.655], [5.689, 4.797, 7.121], [9.456, 1.368, 16.84], [2.621, 10.382, 5.812], [6.006, 6.187, 7.893], [9.541, 4.578, 6.216], [8.461, 1.982, 6.721], [4.478, 7.882, 10.713], [5.703, 5.957, 9.43], [9.626, 8.328, 10.612], [9.264, 9.726, 6.995], [3.209, 4.214, 12.195], [3.198, 8.217, 14.59], [1.624, 3.633, 6.821], [2.558, 0.933, 12.41], [0.963, 0.724, 12.816], [5.227, 0.574, 5.559], [6.48, 6.396, 11.805], [0.638, 4.596, 5.956], [1.641, 4.0, 11.901], [5.017, 7.252, 7.172], [3.94, 6.09, 17.987], [3.227, 7.345, 11.589], [9.304, 4.631, 7.849], [4.519, 5.859, 5.023], [5.155, 7.275, 5.546], [0.322, 10.137, 7.04], [5.724, 6.432, 14.237], [0.543, 9.769, 12.24], [6.736, 7.377, 5.162], [0.546, 3.347, 16.783], [4.384, 8.617, 5.124], [4.37, 9.854, 7.67], [0.122, 7.142, 12.803], [9.908, 3.595, 10.321], [0.098, 3.526, 11.793], [8.979, 3.137, 5.699], [3.363, 8.122, 13.007], [10.008, 3.449, 8.734], [3.996, 2.961, 11.508], [9.762, 4.604, 12.669], [3.801, 2.819, 21.563], [1.989, 3.18, 18.3], [9.044, 1.408, 21.078], [3.803, 1.447, 23.038], [2.054, 3.937, 21.261], [1.563, 2.889, 14.66], [0.302, 2.822, 21.559], [9.954, 9.066, 16.734], [5.898, 0.443, 19.168], [8.966, 4.157, 18.165], [5.549, 1.408, 21.077], [3.799, 6.707, 23.008], [10.397, 0.086, 19.097], [1.216, 5.083, 18.628], [1.155, 6.922, 16.958], [2.056, 9.194, 21.249], [5.562, 3.58, 18.333], [3.794, 3.249, 19.346], [7.301, 4.267, 23.082], [5.725, 4.117, 16.523], [3.798, 4.265, 23.084], [0.304, 8.077, 21.53], [5.549, 5.415, 22.647], [9.05, 3.934, 21.267], [6.992, 8.164, 9.959], [3.807, 9.503, 23.068], [9.054, 0.152, 22.655], [10.324, 5.216, 16.942], [5.549, 3.935, 21.271], [0.303, 4.267, 23.076], [7.304, 8.073, 21.534], [1.94, 10.324, 19.29], [0.3, 6.707, 23.001], [5.547, 6.662, 21.055], [3.857, 0.18, 19.41], [8.333, 5.656, 19.26], [5.558, 9.192, 21.252], [2.053, 6.667, 21.051], [9.227, 6.77, 17.96], [9.32, 2.844, 14.696], [7.298, 1.449, 23.039], [0.305, 9.504, 23.068], [0.303, 1.448, 23.028], [9.201, 8.93, 18.649], [3.805, 8.074, 21.531], [7.298, 6.707, 23.01], [3.955, 0.159, 16.871], [6.097, 7.051, 16.827], [7.149, 2.518, 19.375], [3.714, 4.138, 13.785], [9.045, 6.663, 21.052], [7.308, 9.504, 23.073], [6.447, 5.345, 18.98], [3.098, 3.885, 16.618], [5.408, 9.409, 17.933], [2.053, 5.415, 22.64], [0.355, 2.64, 19.478], [7.298, 2.821, 21.564], [0.57, 8.176, 19.429], [4.909, 5.837, 15.894], [9.051, 5.415, 22.642], [3.246, 6.814, 15.331], [7.437, 7.866, 19.441], [5.556, 0.153, 22.656], [2.057, 1.41, 21.076], [9.138, 1.777, 18.726], [9.054, 9.192, 21.25], [2.057, 0.153, 22.653], [2.249, 1.22, 17.76], [2.221, 6.793, 18.777], [5.493, 7.406, 18.596], [5.349, 1.556, 17.663], [7.889, -0.013, 18.809], [10.403, 2.051, 15.492], [0.555, 0.713, 14.419], [1.018, 8.547, 16.411], [3.655, 8.052, 19.517], [3.129, 3.08, 15.091], [10.206, 5.68, 15.048], [5.252, 0.702, 12.358], [4.015, 9.375, 15.345], [1.554, 8.684, 14.821], [6.831, 10.353, 12.496], [2.238, 9.242, 17.476], [3.824, 1.552, 15.381], [6.677, 8.679, 13.063]]}, "run_times": ["melt and quench of 2 cells with the learned potential PET-MAD, 64 runs (158 atoms): 4,164 to 5,514 s each on 4 vCPUs (AMD EPYC).", "r²SCAN relaxation, 128 runs (158 atoms): 107 to 878 s each on 16 vCPUs (AMD EPYC, Intel Xeon).", "HSE06 single point, 4 runs (158 atoms): 490 to 1,251 s each on 16 vCPUs (AMD EPYC, Intel Xeon)."]}